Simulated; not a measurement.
{"material": "amorphous SiO₂/largely crystalline HfO₂ with an oxide layer of 75% Gd and 25% Mg", "family": "dipole layers between amorphous silica and largely crystalline hafnia", "design": {"dopant": "Gd", "codopant": "Mg", "share": 25}, "added_cations_1e14_per_cm2": {"Gd": 5.44, "Mg": 1.81}, "method": "Learned potentials made this structure. NEP89 quenched the two films, and PET-MAD relaxed them, and then, with every mass set to 25 u, melted the middle of the stack at 5000 K, held it at 3200 K for 4.5 ps, cooled it to 1400 K in 9 ps and then to 100 K, and relaxed it. r²SCAN in VASP at 420 eV (PAW, Γ point, dipole correction) then relaxed it for up to 12 steps, towards 0.12 eV/Å. Atoms tagged 0 stayed where the potentials put them, and those tagged 2 moved as one body. A threshold shift is the vacuum step of a blank, which is the same stack with a layer of HfO₂, less this stack's. The learned potential is poor for open 4f shells, so it melted Y in place of Gd, and only the DFT relaxation tells the two apart. There Gd is trivalent, with its 4f electrons held in the core, so their levels are left out of the gap. Our DFT code has no PAW file of Eu, Gd or Yb with 4f in the core, so VASP calculated these cells. The undoped ones are our DFT code's.", "check_against_measurements": "This method missed its check: for six elements, differences between mean shifts were 0.32 V off, where 0.25 was allowed and predicting no change gives 0.44. That supports a large change's direction, and not its size. The other quantities are unchecked. Measured with Gd alone, in other stacks: about −0.35 V from a cap of unknown dose, though +0.11 V without the gate's silicon overlayer (Caraveo-Frescas et al., Applied Physics Letters, 2012).", "limits": "There is no silicon channel, gate metal or fixed charge, and the layer was put at the interface by hand. The potentials have no explicit long-range electrostatics. PET-MAD's energies favour large dipoles more than r²SCAN's do, so it probably exaggerates differences between layers. The slab's free faces can set its gap. The melt's height is fixed by an assumed volume for each oxide, which the added thickness mostly repeats.", "note": "This is one small glass. Its step scatters from glass to glass by 0.6 to 1.2 V, depending on the layer, so only the mean of many is a prediction. A state's shares are of its weight inside VASP's PAW spheres, and another division would give other shares.", "zero_of_the_shifts": "The blank only adds HfO₂ to HfO₂, which should shift nothing, yet its vacuum step lies 0.26 ± 0.05 V from that of the stack with no layer, for an unknown cause. So the zero of these shifts is unsure by about that much, and those from the blank were mostly more negative than the measured ones.", "threshold_shift_of_all_cells_V": {"mean": -0.456, "standard_error": 0.075, "cells": 126, "mean_from_the_stack_with_no_layer": -0.186}, "r2SCAN": {"vacuum_step_hafnia_less_silica_eV": -1.484, "slab_gap_eV": 3.389, "highest_filled_state_shares": {"O": 0.97, "Si": 0.0, "Hf": 0.0, "Gd": 0.02, "Mg": 0.01}, "lowest_empty_state_shares": {"O": 0.14, "Si": 0.0, "Hf": 0.86, "Gd": 0.0, "Mg": 0.0}, "threshold_shift_V": -0.041, "largest_force_left_eV_per_angstrom": 0.153, "dopants": {"Gd": {"effective_coordination_number": 5.28, "oxygen_bond_angstrom": 2.291, "share_of_its_oxygens_on_Si": 0.56, "share_of_its_oxygens_on_Hf": 0.48}, "Mg": {"effective_coordination_number": 3.41, "oxygen_bond_angstrom": 1.99, "share_of_its_oxygens_on_Si": 1.0, "share_of_its_oxygens_on_Hf": 0.0}}, "Si_O_Si_bridges": 38, "oxygens_on_one_Si": 20, "O_O_bonds": 0}, "structure_from_the_learned_potentials": {"cell_angstrom": [10.5, 10.5, 29.0], "elements": "O Si Si O O O Si O O O O Si O Si Si O Si Si O O O Si Si O O O O O O O O O Si O O O Si Si O O O Si O O O O Si O Si O Si O O O O Si O O Si Si O O Si Si O O Si O Si O O O Hf O O Hf O O Hf O O O Hf Hf Hf O O Hf O O Hf O O Hf O O O Hf O O O O O O Hf Hf O O O O O O O O O O O Hf Hf O O O O O O Hf Hf O O Hf O O Hf Hf Hf O O O O Hf O Hf Hf Hf O O Gd Gd O O Mg Gd O Gd Mg O O Gd O O O Gd O", "tags": "1101111001111010111110111011011110010100000000110000011001111100100100001221221122211221221112221111111221112112122212211121221222112222211112211111111111111111111", "positions_angstrom": [[1.577, 2.619, 9.644], [1.584, 8.127, 9.481], [0.545, 3.571, 8.866], [1.692, 3.798, 12.145], [10.025, 4.132, 10.043], [8.688, 1.912, 10.073], [4.992, 1.864, 11.727], [4.433, 6.752, 5.279], [5.133, 9.379, 5.775], [8.182, 8.05, 11.607], [4.832, 5.464, 9.544], [8.572, 3.489, 10.491], [0.827, 9.249, 12.781], [8.955, 9.348, 6.916], [9.013, 8.981, 15.955], [5.259, 4.156, 5.335], [3.774, 7.175, 18.906], [9.377, 7.184, 11.004], [2.708, 6.784, 13.353], [5.681, 1.357, 10.34], [4.518, 0.659, 12.626], [8.358, 6.497, 8.169], [3.796, 7.748, 14.077], [3.704, 2.766, 11.174], [4.737, 7.136, 15.268], [4.256, 7.725, 7.717], [8.714, 6.405, 9.718], [8.241, 3.823, 12.066], [6.817, 6.023, 8.093], [0.267, 3.62, 19.84], [10.304, 9.842, 15.588], [7.149, 4.443, 14.482], [5.914, 10.444, 9.526], [9.848, 2.943, 7.892], [9.446, 10.3, 8.13], [7.515, 9.468, 15.657], [4.066, 5.213, 5.713], [2.056, 2.554, 11.222], [5.896, 3.523, 7.745], [5.955, 1.586, 5.82], [10.474, 4.151, 5.602], [6.244, 3.152, 6.2], [1.408, 8.662, 7.953], [2.59, 8.597, 5.712], [10.284, 9.016, 5.99], [8.441, 7.936, 7.49], [6.857, 4.276, 12.857], [10.108, 10.391, 10.63], [6.064, 0.06, 6.434], [7.864, 3.404, 6.013], [1.165, 8.214, 6.42], [2.559, 4.74, 5.266], [1.379, 4.453, 7.769], [7.505, 10.16, 9.625], [1.669, 1.07, 11.764], [1.242, 4.994, 6.217], [0.971, 6.608, 6.248], [2.604, 6.808, 9.442], [0.955, 10.124, 11.473], [8.95, 0.363, 9.602], [5.217, 9.2, 10.263], [7.208, 4.092, 9.815], [9.262, 3.897, 6.677], [3.867, 6.323, 8.506], [2.149, 9.336, 10.497], [5.434, 0.229, 7.933], [4.122, 8.143, 6.118], [0.178, 7.796, 10.144], [6.134, 4.733, 8.807], [9.126, 5.378, 7.319], [7.634, 10.082, 6.276], [3.843, 5.244, 7.312], [4.084, 2.079, 17.926], [5.576, 7.575, 21.918], [5.575, 10.298, 21.724], [0.276, 2.387, 18.138], [9.076, 7.575, 21.916], [7.328, 5.089, 23.679], [0.401, 7.632, 18.43], [7.26, 6.198, 19.869], [9.078, 10.298, 21.725], [0.325, 2.648, 23.729], [9.076, 3.796, 23.306], [9.124, 4.886, 19.577], [7.445, 2.314, 18.513], [3.825, 5.089, 23.679], [9.074, 2.324, 21.916], [1.919, 3.957, 15.707], [3.825, 7.897, 23.731], [7.325, 2.647, 23.734], [9.078, 10.139, 19.588], [0.333, 0.929, 19.999], [9.068, 8.764, 17.714], [9.077, 9.045, 23.308], [0.326, 7.897, 23.731], [0.326, 10.34, 23.682], [3.943, 0.65, 16.482], [2.006, 4.798, 19.552], [5.911, 3.59, 17.893], [5.893, 1.02, 18.119], [5.046, 6.372, 18.213], [7.421, 8.937, 19.788], [0.228, 8.884, 19.908], [0.325, 5.09, 23.679], [2.076, 3.795, 23.306], [7.292, 7.438, 18.203], [3.775, 6.137, 20.188], [7.387, 3.693, 19.962], [7.326, 10.338, 23.681], [3.909, 0.771, 19.922], [9.31, 6.302, 18.085], [9.077, 5.049, 21.722], [1.583, 9.258, 17.798], [2.076, 10.298, 21.724], [5.576, 5.049, 21.723], [5.576, 2.324, 21.919], [9.094, 1.103, 18.114], [5.576, 3.796, 23.306], [7.325, 6.46, 22.206], [3.761, 3.674, 19.532], [0.936, 2.234, 16.052], [0.388, 6.198, 20.031], [2.076, 2.324, 21.916], [7.39, 0.955, 20.099], [3.826, 2.648, 23.732], [3.825, 1.209, 22.207], [5.545, 4.756, 19.58], [7.326, 7.897, 23.733], [2.075, 5.049, 21.723], [2.076, 9.045, 23.307], [8.968, 3.658, 17.807], [3.811, 8.707, 19.443], [0.325, 6.459, 22.205], [5.577, 9.046, 23.308], [0.324, 1.209, 22.206], [2.075, 7.576, 21.915], [3.826, 10.339, 23.682], [3.128, 9.038, 14.849], [2.32, 6.683, 18.303], [2.044, 10.279, 19.533], [2.087, 1.391, 18.235], [7.325, 1.21, 22.208], [3.825, 6.46, 22.205], [5.666, 10.04, 19.521], [3.528, 4.404, 14.465], [1.339, 4.2, 17.726], [5.276, 5.07, 15.893], [1.819, 0.028, 15.929], [10.072, 6.368, 12.206], [7.085, 6.17, 16.704], [6.349, 7.595, 11.848], [5.341, 9.523, 15.82], [4.802, 8.281, 12.904], [0.528, 7.3, 13.777], [3.971, 9.58, 11.673], [0.563, 5.327, 15.225], [5.782, 3.038, 12.569], [8.898, 5.327, 15.881], [9.339, 7.464, 15.382], [3.662, 3.624, 16.771], [5.829, 8.832, 17.828], [3.597, 4.856, 12.433], [6.009, 5.594, 12.366]]}, "structure_after_r2SCAN": {"cell_angstrom": [10.5, 10.5, 29.0], "elements": "O Si Si O O O Si O O O O Si O Si Si O Si Si O O O Si Si O O O O O O O O O Si O O O Si Si O O O Si O O O O Si O Si O Si O O O O Si O O Si Si O O Si Si O O Si O Si O O O Hf O O Hf O O Hf O O O Hf Hf Hf O O Hf O O Hf O O Hf O O O Hf O O O O O O Hf Hf O O O O O O O O O O O Hf Hf O O O O O O Hf Hf O O Hf O O Hf Hf Hf O O O O Hf O Hf Hf Hf O O Gd Gd O O Mg Gd O Gd Mg O O Gd O O O Gd O", "tags": "1101111001111010111110111011011110010100000000110000011001111100100100001221221122211221221112221111111221112112122212211121221222112222211112211111111111111111111", "positions_angstrom": [[1.544, 2.566, 9.601], [1.619, 8.134, 9.467], [0.545, 3.571, 8.866], [1.774, 3.779, 12.078], [10.042, 4.141, 10.028], [8.69, 1.882, 10.005], [4.98, 1.814, 11.631], [4.433, 6.752, 5.279], [5.133, 9.379, 5.775], [8.284, 8.126, 11.562], [4.822, 5.441, 9.555], [8.602, 3.45, 10.41], [0.964, 9.268, 12.713], [8.955, 9.348, 6.916], [9.149, 8.829, 15.587], [5.259, 4.156, 5.335], [3.951, 6.909, 18.416], [9.423, 7.18, 10.989], [2.976, 6.757, 12.806], [5.722, 1.26, 10.313], [4.481, 0.658, 12.587], [8.358, 6.497, 8.169], [3.939, 7.577, 13.813], [3.703, 2.645, 10.982], [4.81, 6.958, 15.023], [4.256, 7.725, 7.717], [8.74, 6.414, 9.708], [8.306, 3.72, 11.984], [6.817, 6.023, 8.093], [0.448, 3.35, 19.332], [10.421, 9.706, 15.252], [7.206, 4.255, 14.261], [5.941, 10.364, 9.492], [9.848, 2.943, 7.892], [9.446, 10.3, 8.13], [7.696, 9.363, 15.208], [4.066, 5.213, 5.713], [2.064, 2.52, 11.156], [5.896, 3.523, 7.745], [5.955, 1.586, 5.82], [10.474, 4.151, 5.602], [6.244, 3.152, 6.2], [1.408, 8.662, 7.953], [2.59, 8.597, 5.712], [10.284, 9.016, 5.99], [8.441, 7.936, 7.49], [6.911, 4.234, 12.664], [10.136, 10.392, 10.605], [6.064, 0.06, 6.434], [7.864, 3.404, 6.013], [1.165, 8.214, 6.42], [2.559, 4.74, 5.266], [1.379, 4.453, 7.769], [7.527, 10.098, 9.611], [1.67, 1.078, 11.754], [1.242, 4.994, 6.217], [0.971, 6.608, 6.248], [2.621, 6.8, 9.45], [0.999, 10.134, 11.407], [8.959, 0.328, 9.592], [5.261, 9.102, 10.237], [7.23, 4.082, 9.782], [9.262, 3.897, 6.677], [3.867, 6.323, 8.506], [2.206, 9.373, 10.425], [5.434, 0.229, 7.933], [4.122, 8.143, 6.118], [0.237, 7.798, 10.162], [6.134, 4.733, 8.807], [9.126, 5.378, 7.319], [7.634, 10.082, 6.276], [3.843, 5.244, 7.312], [4.252, 1.807, 17.449], [5.766, 7.264, 21.403], [5.765, 9.988, 21.21], [0.452, 2.171, 17.606], [9.266, 7.264, 21.402], [7.518, 4.778, 23.165], [0.59, 7.372, 17.955], [7.437, 5.907, 19.416], [9.268, 9.987, 21.21], [0.515, 2.337, 23.215], [9.266, 3.485, 22.792], [9.314, 4.611, 19.09], [7.626, 2.053, 18.022], [4.015, 4.778, 23.165], [9.264, 2.013, 21.402], [2.091, 3.803, 15.242], [4.015, 7.586, 23.217], [7.515, 2.336, 23.22], [9.268, 9.883, 19.1], [0.515, 0.637, 19.52], [9.198, 8.569, 17.32], [9.267, 8.734, 22.793], [0.516, 7.586, 23.216], [0.517, 10.029, 23.167], [4.118, 0.431, 16.006], [2.188, 4.531, 19.062], [6.075, 3.333, 17.432], [6.08, 0.768, 17.628], [5.237, 6.094, 17.765], [7.595, 8.682, 19.368], [0.406, 8.604, 19.428], [0.515, 4.779, 23.165], [2.266, 3.484, 22.791], [7.497, 7.207, 17.803], [3.944, 5.863, 19.692], [7.578, 3.414, 19.469], [7.516, 10.027, 23.167], [4.081, 0.495, 19.412], [9.473, 6.087, 17.672], [9.268, 4.738, 21.207], [1.737, 9.005, 17.329], [2.267, 9.987, 21.21], [5.766, 4.738, 21.209], [5.766, 2.013, 21.404], [9.287, 0.878, 17.651], [5.766, 3.485, 22.792], [7.515, 6.149, 21.691], [3.94, 3.42, 19.024], [1.033, 2.109, 15.553], [0.592, 5.918, 19.54], [2.266, 2.013, 21.402], [7.574, 0.687, 19.592], [4.016, 2.337, 23.218], [4.016, 0.898, 21.693], [5.733, 4.479, 19.106], [7.516, 7.586, 23.219], [2.265, 4.738, 21.208], [2.266, 8.734, 22.792], [9.14, 3.434, 17.326], [4.002, 8.439, 18.942], [0.515, 6.148, 21.69], [5.767, 8.734, 22.793], [0.514, 0.898, 21.692], [2.265, 7.264, 21.4], [4.016, 10.028, 23.168], [3.029, 8.707, 14.529], [2.499, 6.428, 17.815], [2.206, 10.016, 19.022], [2.232, 1.137, 17.721], [7.515, 0.898, 21.693], [4.015, 6.149, 21.691], [5.859, 9.779, 19.019], [3.684, 4.443, 14.109], [1.521, 3.977, 17.252], [5.405, 4.88, 15.588], [1.944, -0.109, 15.427], [10.092, 6.31, 12.16], [7.278, 6.018, 16.284], [6.459, 7.665, 11.701], [5.544, 9.357, 15.334], [5.056, 8.386, 12.919], [0.784, 7.248, 13.627], [4.004, 9.526, 11.647], [0.826, 5.287, 14.952], [5.749, 3.085, 12.328], [9.075, 5.126, 15.461], [9.499, 7.307, 15.076], [3.791, 3.296, 16.273], [6.056, 8.589, 17.369], [3.785, 4.826, 12.042], [6.175, 5.614, 12.188]]}, "run_times": ["melt and quench of 2 cells with the learned potential PET-MAD, 64 runs (163 atoms): 2,871 to 4,697 s each on 4 vCPUs (AMD EPYC).", "r²SCAN relaxation in VASP, 126 runs (163 atoms): 988 to 4,144 s each on 16 vCPUs (AMD EPYC, Intel Xeon).", "HSE06 single point in VASP, 4 runs (163 atoms): 1,244 to 1,640 s each on 16 vCPUs (AMD EPYC, Intel Xeon)."]}